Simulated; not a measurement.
{"formula": "NaFeP2O8", "space_group": "P-1", "property": "effective masses", "method": {"name": "r²SCAN+U without spin–orbit coupling or phonons, as the bare bands' conductivity masses, averaged over each edge's carriers at 300 K", "program": "The DFT code and BoltzTraP2 26.3.1"}, "notes": ["A carrier's mass is the harmonic mean over directions.", "The distance to the next band is the least at one k-point, among the states within 0.1 eV of the edge.", "The moments are held in their order, which a real crystal may have lost at 300 K. Another order, even of nearly the same energy, can halve or double a heavy mass.", "Values are capped at 50 mₑ. A heavier mass is only rough, and the interpolation's noise can make it far too light.", "These masses can depend strongly on the U, and with the same U two codes differed by a quarter in one of our tests. Real carriers in such a crystal may hop as small polarons, which are left out.", "The remaining notes are on the crystal's structure and ground state.", "In our tests on oxides, the gap in r²SCAN with a U missed measured ones by 0.5 eV on average, and was about as often too wide as too narrow.", "r²SCAN+U can choose the wrong magnetic order, or give one to a crystal that really has none."], "caution": "Some of these results are doubtful; see the notes after them.", "structure": {"cell": {"a": 4.955, "b": 5.173, "c": 6.457, "alpha": 90.28, "beta": 97.99, "gamma": 117.9}, "sites": [["Na", "1a", 0, 0, 0], ["Fe", "1b", 0, 0, 0.5], ["P", "2i", 0.3086, 0.6244, 0.2665], ["O", "2i", 0.1671, 0.7599, 0.3911], ["O", "2i", 0.1679, 0.6074, 0.0148], ["O", "2i", 0.23, 0.3115, 0.3114], ["O", "2i", 0.3527, 0.1801, 0.7457]], "relaxed_in": "r²SCAN+U (U = 2.5 eV on Fe)", "starting_structure": "a guess, made by putting other elements into a known structure and scaling its cell"}, "values": {"electron_mass_mₑ": 27, "electron_masses_by_direction_mₑ": {"along a": 9.6, "at 5° from the normal to the ab plane": "over 50", "normal to the ac plane": "over 50"}, "electron_density_of_states_mass_mₑ": 23, "effective_density_of_conduction_states_at_300_K_per_cm3": 2.7e+21, "distance_to_the_next_conduction_band_of_its_spin_eV": 0.01, "hole_mass_mₑ": 3.3, "hole_masses_by_direction_mₑ": {"at 16° from the normal to the bc plane": 2.3, "at 11° from [1−1−1]": 2.7, "at 8° from [01−1]": 9.0}, "hole_density_of_states_mass_mₑ": 3.3, "effective_density_of_valence_states_at_300_K_per_cm3": 1.5e+20, "distance_to_the_next_valence_band_of_its_spin_eV": 0.06}, "ground_state": {"method": "r²SCAN+U", "program": "dft", "energy_above_hull_meV_per_atom": 106, "magnetic_order": "antiferromagnetic"}, "notes_on_the_results": {"notes": ["Electrons: 9.56 mₑ along a, 290 at 5° from the normal to the ab plane and 840 normal to the ac plane, with a harmonic mean of 27.5. Their density-of-states mass, with all bands and valleys, is 22.6 mₑ. At the edge's own wavevector, the next band of its spin lies 0.04 eV higher. Among the states within 0.1 eV of the edge, that vertical distance falls to about 0.01 eV.", "The magnetic cell is twice as large as the crystal's primitive cell. That folds the bands, so the next band can be the same one, brought from another wavevector.", "The remaining notes are on the crystal's structure and ground state.", "The crystal's relaxation began in space group P-3 with 12 atoms in the primitive cell, and didn't keep that symmetry.", "The pattern of the opposed spins is in doubt, since the order that was lowest in rougher runs seems to lack a change of structure by which the ground state gained."], "on_the_method": {"known_error": "We have no test on magnets or on bands as narrow as its electrons' and holes', whose masses depend strongly on the functional and the U, and whose real carriers often hop as small polarons."}}, "run_times": {"this_property": ["r²SCAN+U single point with band energies, 5 runs (24 atoms, 140 k-points, spin-polarised): from 21 s (bands at 21 k-points) to 91 s (bands at 320 k-points) on 16 vCPUs (Intel Xeon), summing to 4.6 min.", "BoltzTraP2, band interpolation and Boltzmann transport (24 atoms, 16 bands, 375 irreducible k-points): 12 s on 4 vCPUs (AMD EPYC).", "Together these used 75 vCPU-minutes."]}}